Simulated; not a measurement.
{"formula": "Cs4(O2)3", "space_group": "P1", "property": "magnetic ground state among collinear orders", "method": {"name": "r²SCAN", "program": "dft", "known_error": "On oxides and halides that come out as metals without a U in our tests, it told rightly whether a magnet has a net moment or is an antiferromagnet in 25 of 44, and gave moments to 32 of 38 that have no magnetic order. Its competing phases and elements may have used any of our builds. Put on one zero, their energies agreed within 0.13 meV per atom in nine of ten, but about one magnetic run in fifty ended in another state."}, "notes": ["The formula unit of a net moment is Cs₂O₃.", "The moments are spins alone, and a site's is that within a sphere whose radius is about 0.4 of its atom's shortest bond.", "A label such as O7 counts that element's sites, in the structure's order.", "r²SCAN can give a metal moments that are too large, or that the real one lacks, and can choose the wrong order."], "caution": "Some of these results are doubtful; see the notes after them.", "structure": {"cell": {"a": 8.321, "b": 8.47, "c": 8.507, "alpha": 109.19, "beta": 109.6, "gamma": 108.74}, "sites": [["Cs", "1a", 0, 0, 0], ["Cs", "1a", 0.0087, 0.5066, 0.0055], ["Cs", "1a", 0.1073, 0.3999, 0.4907], ["Cs", "1a", 0.3866, 0.292, 0.8837], ["Cs", "1a", 0.4939, 0.9007, 0.0892], ["Cs", "1a", 0.5121, 0.9144, 0.602], ["Cs", "1a", 0.6183, 0.4088, 0.5049], ["Cs", "1a", 0.8894, 0.7895, 0.3865], ["O", "1a", 0.0534, 0.7126, 0.7275], ["O", "1a", 0.1896, 0.8842, 0.7617], ["O", "1a", 0.2286, 0.9232, 0.2885], ["O", "1a", 0.2565, 0.0843, 0.43], ["O", "1a", 0.2953, 0.4145, 0.2233], ["O", "1a", 0.4393, 0.5796, 0.2582], ["O", "1a", 0.5388, 0.6465, 0.7845], ["O", "1a", 0.6796, 0.6428, 0.9246], ["O", "1a", 0.7354, 0.1968, 0.0254], ["O", "1a", 0.7604, 0.3493, 0.1752], ["O", "1a", 0.7935, 0.1188, 0.5004], ["O", "1a", 0.9428, 0.1694, 0.6735]], "relaxed_in": "r²SCAN", "starting_structure": "a calculated one from the Materials Project"}, "values": {"magnetic_order": "ferromagnetic", "kind_of_order_is_decided_in_this_method": false, "net_moment_μB_per_formula_unit": 1.0, "magnetisation_T": 0.1, "site_moments_μB": {"O7": 0.22, "O10": 0.23, "O12": 0.23, "O3": 0.22, "O9": 0.22, "O1": 0.2, "O4": 0.24, "O6": 0.24, "O2": 0.22, "O8": 0.24, "O5": 0.22, "O11": 0.21}, "spin_polarisation_at_fermi_level_percent": -100, "whole_band_gap_of_the_insulating_spin_eV": 3.78, "list_of_orders_from_another_structure_or_filling": [{"order": "spins opposed in 2/3 of the O–O pairs at 3.86 Å and 1/3 at 4.97 Å", "energy_meV_per_magnetic_atom": -15.2}, {"order": "spins opposed in 2/3 of the O–O pairs at 3.86 Å and half at 4.97 Å", "energy_meV_per_magnetic_atom": -13.4}, {"order": "spins opposed in half of the O–O pairs at 3.86 Å and 2/3 at 4.97 Å", "energy_meV_per_magnetic_atom": -12.7}, {"order": "spins opposed in half of the O–O pairs at 3.86 Å and all at 4.97 Å", "energy_meV_per_magnetic_atom": -9.4}, {"order": "parallel spins", "energy_meV_per_magnetic_atom": 0}]}, "ground_state": {"method": "r²SCAN", "program": "dft", "energy_above_hull_meV_per_atom": 0}, "notes_on_the_results": {"notes": ["By their coarse meshes of k-points, the list's energies can be several meV off.", "The runs in the list of orders had another structure, spin state or filling of the orbitals than the ground state, so their energies don't measure the coupling of its spins.", "The polarisation is averaged over about 0.1 eV, and is negative since it favours the minority spin.", "The crystal's relaxation began in space group I-43d with 20 atoms in the primitive cell, and didn't keep that symmetry.", "The magnetic order is undecided, since the lowest states are too close to rank with confidence. One of them has opposed spins and no net moment, and the values are for another.", "This is the lowest state found from eight collinear starts. The list's distances and energies, per O, are from rougher runs with fewer k-points, on the structure to which parallel spins first relaxed. With the two compared states relaxed and with the full k-points, the best other state (spins opposed in 2/3 of the pairs at 3.86 Å and half at 4.97 Å) lies 2.0 meV per O higher. The list leaves out further states, from −7.4 up.", "Parallel spins gain 23 meV per O by a distortion that changes the crystal's symmetry, to which an opposed order led, and the comparison allows for that.", "It is a half-metal, with its gap in the majority spin. The crystal's O₂ or O₃ groups have unpaired electrons, which r²SCAN spreads into a band. The superoxides of K, Rb and Cs are really insulators (Kováčik et al., 2012, arXiv:1206.1423), and this crystal may well be one too."]}}